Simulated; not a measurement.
{"formula": "C14H18MgO", "space_group": "C2/c", "property": "effective masses", "method": {"name": "r²SCAN+rVV10 without spin–orbit coupling or phonons, as the bare bands' conductivity masses, averaged over each edge's carriers at 300 K", "program": "The DFT code and BoltzTraP2 26.3.1"}, "notes": ["A carrier's mass is the harmonic mean over directions.", "The distance to the next band is the least at one k-point, among the states within 0.1 eV of the edge.", "A density-of-states mass gives the effective density of states at 300 K, and can lie under the conductivity mass where a band isn't parabolic.", "Values are capped at 50 mₑ. A heavier mass is only rough, and the interpolation's noise can make it far too light.", "Coordinates of k are in the reciprocal axes of the conventional cell.", "The remaining notes are on the crystal's structure and ground state.", "In a crystal of molecules, the gap in r²SCAN+rVV10 was typically 35 to 45% narrower than by G₀W₀ in our tests."], "caution": "Some of these results are doubtful; see the notes after them.", "values": {"electron_mass_mₑ": 2.5, "electron_masses_by_direction_mₑ": {"at 8° from the normal to the ab plane": 1.3, "at 8° from a": 2.7, "along b": 10}, "electron_density_of_states_mass_mₑ": 3.6, "effective_density_of_conduction_states_at_300_K_per_cm3": 1.7e+20, "conduction_bottom_at": "Γ", "distance_to_the_next_conduction_band_eV": 0.12, "hole_mass_mₑ": 19, "hole_masses_by_direction_mₑ": {"at 3° from a": 9.7, "along b": 19, "at 3° from the normal to the ab plane": "over 50"}, "hole_density_of_states_mass_mₑ": 15, "effective_density_of_valence_states_at_300_K_per_cm3": 1.5e+21, "valence_top_at": "zone-boundary point k = (1, 0, 0)", "distance_to_the_next_valence_band_eV": 0.0}, "structure": {"cell": {"a": 12.16, "b": 9.532, "c": 11.138, "beta": 118.15}, "sites": [["Mg", "4e", 0, 0.1407, 0.25], ["H", "8f", 0.0233, 0.4048, 0.4418], ["H", "8f", 0.0412, 0.3263, 0.6563], ["H", "8f", 0.0672, 0.0766, 0.5887], ["H", "8f", 0.1117, 0.3913, 0.8931], ["H", "8f", 0.1286, 0.4421, 0.1948], ["H", "8f", 0.1307, 0.1476, 0.8462], ["H", "8f", 0.1498, 0.1861, 0.0902], ["H", "8f", 0.2488, 0.0717, 0.507], ["H", "8f", 0.26, 0.2778, 0.3476], ["C", "8f", 0.0123, 0.4064, 0.8239], ["C", "8f", 0.0284, 0.4472, 0.1609], ["C", "8f", 0.1178, 0.0117, 0.6777], ["C", "8f", 0.1513, 0.0491, 0.8132], ["C", "8f", 0.1593, 0.1277, 0.1779], ["C", "8f", 0.2124, 0.0673, 0.3978], ["C", "8f", 0.2189, 0.1754, 0.3144], ["O", "4e", 0, 0.3592, 0.25]], "relaxed_in": "r²SCAN+rVV10", "starting_structure": "a measured one from the Crystallography Open Database"}, "ground_state": {"method": "r²SCAN+rVV10", "program": "dft", "energy_above_hull_meV_per_atom": 232, "magnetic_order": "none"}, "notes_on_the_results": {"notes": ["Holes, whose edge lies at the zone-boundary point k = (1, 0, 0): 9.68 mₑ at 3° from a, 19.1 along b and 210 at 3° from the normal to the ab plane, with a harmonic mean of 18.7. Their density-of-states mass, with all bands and valleys, is 15.2 mₑ. At the edge's own wavevector, the next band lies 0.01 eV lower. Among the states within 0.1 eV of the edge, that vertical distance falls to zero.", "HSE06 puts the conduction bottom near k = (0, 0.25, 0), so the electrons' masses may differ from these.", "The remaining notes are on the crystal's structure and ground state.", "Its volume ends 10% smaller than in the measured structure from which it began. The calculation leaves out thermal and zero-point expansion."], "on_the_method": {"known_error": "We have no test on crystals of molecules or on bands as narrow as its holes', whose masses depend strongly on the functional, and whose real carriers often hop as small polarons."}}, "run_times": {"this_property": ["r²SCAN+rVV10 single point with band energies, 6 runs (68 atoms, 18 k-points): from 5 s (bands at 2 k-points) to 39 s (bands at 320 k-points) on 16 vCPUs (AMD EPYC), summing to 2.4 min.", "BoltzTraP2, band interpolation and Boltzmann transport (68 atoms, 7 bands, 486 irreducible k-points): 5 s on 4 vCPUs (AMD EPYC).", "Together these used 39 vCPU-minutes."]}}